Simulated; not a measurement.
{"formula": "La4Ti2O4Se5", "space_group": "Cmc2_1", "property": "electric field gradients and quadrupole couplings", "method": {"name": "r²SCAN", "program": "dft", "known_error": "In our tests on 74 crystals, none a known magnet or with a U, 83 quadrupole couplings lay typically 10% from the measured ones, but small ones can be far off, and in four salts with nearly degenerate d orbitals Fe's Mössbauer splittings were mostly 1.6 to 3 times too large."}, "notes": ["The gradients are for atoms at rest. Vzz is the tensor's principal value of largest size. A coupling is the size of eQVzz/h, for the isotope's tabulated quadrupole moment Q (Stone, IAEA, INDC(NDS)-0833, 2021). A site's number counts its element's sites in the structure's order.", "The gradients are those of the magnetic state, whose order, uneven filling of the orbitals or slight distortion can give a site a gradient or an asymmetry that the structure's symmetry forbids. Where it makes a site's atoms differ, the largest is given. An NQR line leaves out the hyperfine field of that order, which would split it.", "The remaining notes are on the crystal's structure and ground state.", "r²SCAN can choose the wrong magnetic order, or give one to a crystal that really has none."], "caution": "Some of these results are doubtful; see the notes after them.", "structure": {"cell": {"a": 3.995, "b": 33.167, "c": 18.722}, "sites": [["La", "4a", 0, 0.043, -0.0022], ["La", "4a", 0, 0.0659, 0.3685], ["La", "4a", 0, 0.0654, 0.6288], ["La", "4a", 0, 0.1837, 0.5], ["La", "4a", 0, 0.2408, 0.1102], ["La", "4a", 0, 0.2433, 0.8855], ["La", "4a", 0, 0.3969, 0.2936], ["La", "4a", 0, 0.3959, 0.7023], ["Ti", "4a", 0, 0.1706, 0.3124], ["Ti", "4a", 0, 0.1714, 0.6868], ["Ti", "4a", 0, 0.3687, 0.5045], ["Ti", "4a", 0, 0.5009, 0.2478], ["O", "4a", 0, 0.1165, 0.271], ["O", "4a", 0, 0.1165, 0.7278], ["O", "4a", 0, 0.2148, 0.3789], ["O", "4a", 0, 0.2157, 0.6212], ["O", "4a", 0, 0.2799, 0.9997], ["O", "4a", 0, 0.425, 0.5171], ["O", "4a", 0, 0.4495, 0.198], ["O", "4a", 0, 0.4487, 0.7986], ["Se", "4a", 0, 0.0282, 0.1623], ["Se", "4a", 0, 0.0266, 0.8341], ["Se", "4a", 0, 0.1283, 0.9108], ["Se", "4a", 0, 0.1407, 0.0972], ["Se", "4a", 0, 0.2914, 0.4954], ["Se", "4a", 0, 0.3022, 0.2677], ["Se", "4a", 0, 0.3007, 0.735], ["Se", "4a", 0, 0.3642, 0.1006], ["Se", "4a", 0, 0.3643, 0.8994], ["Se", "4a", 0, 0.4673, 0.9986]], "relaxed_in": "r²SCAN", "starting_structure": "a calculated one from the Materials Project"}, "values": {"sites": {"La1": {"Vzz_1e21_V_per_m2": -18.1, "asymmetry": 0.51, "Vzz_axis": "along a", "isotope": "139La", "quadrupole_coupling_size_MHz": 90.1, "highest_NQR_line_MHz": 18.8}, "La2": {"Vzz_1e21_V_per_m2": 8.67, "asymmetry": 0.99, "isotope": "139La", "quadrupole_coupling_size_MHz": 43.2, "highest_NQR_line_MHz": 8.27}, "La3": {"Vzz_1e21_V_per_m2": -9.85, "asymmetry": 0.83, "Vzz_axis": "along a", "isotope": "139La", "quadrupole_coupling_size_MHz": 49.0, "highest_NQR_line_MHz": 9.73}, "La4": {"Vzz_1e21_V_per_m2": 13.8, "asymmetry": 0.97, "isotope": "139La", "quadrupole_coupling_size_MHz": 68.6, "highest_NQR_line_MHz": 13.2}, "La5": {"Vzz_1e21_V_per_m2": 7.47, "asymmetry": 0.46, "Vzz_axis": "at 72° to its shortest bond (to O)", "isotope": "139La", "quadrupole_coupling_size_MHz": 37.2, "highest_NQR_line_MHz": 7.8}, "La6": {"Vzz_1e21_V_per_m2": -9.77, "asymmetry": 0.91, "Vzz_axis": "along a", "isotope": "139La", "quadrupole_coupling_size_MHz": 48.7, "highest_NQR_line_MHz": 9.51}, "La7": {"Vzz_1e21_V_per_m2": 14.4, "asymmetry": 0.71, "Vzz_axis": "at 66° to its shortest bond (to O)", "isotope": "139La", "quadrupole_coupling_size_MHz": 71.8, "highest_NQR_line_MHz": 14.6}, "La8": {"Vzz_1e21_V_per_m2": 15.7, "asymmetry": 0.5, "Vzz_axis": "at 64° to its shortest bond (to O)", "isotope": "139La", "quadrupole_coupling_size_MHz": 78.1, "highest_NQR_line_MHz": 16.3}, "Ti1": {"Vzz_1e21_V_per_m2": -5.68, "asymmetry": 0.16, "isotope": "49Ti", "quadrupole_coupling_size_MHz": 33.9, "highest_NQR_line_MHz": 7.24}, "Ti2": {"Vzz_1e21_V_per_m2": -5.39, "asymmetry": 0.17, "isotope": "49Ti", "quadrupole_coupling_size_MHz": 32.2, "highest_NQR_line_MHz": 6.87}, "Ti3": {"Vzz_1e21_V_per_m2": -1.85, "asymmetry": 0.47, "isotope": "49Ti", "quadrupole_coupling_size_MHz": 11.1, "highest_NQR_line_MHz": 2.31}, "Ti4": {"Vzz_1e21_V_per_m2": -7.07, "asymmetry": 0.05, "isotope": "49Ti", "quadrupole_coupling_size_MHz": 42.2, "highest_NQR_line_MHz": 9.04}, "O1": {"Vzz_1e21_V_per_m2": 0.35, "asymmetry": 0.25, "isotope": "17O", "quadrupole_coupling_size_MHz": 0.215, "highest_NQR_line_MHz": 0.064}, "O2": {"Vzz_1e21_V_per_m2": -0.49, "asymmetry": 0.05, "isotope": "17O", "quadrupole_coupling_size_MHz": 0.302, "highest_NQR_line_MHz": 0.09}, "O3": {"Vzz_1e21_V_per_m2": -1.27, "asymmetry": 0.21, "isotope": "17O", "quadrupole_coupling_size_MHz": 0.786, "highest_NQR_line_MHz": 0.234}, "O4": {"Vzz_1e21_V_per_m2": -1.29, "asymmetry": 0.28, "isotope": "17O", "quadrupole_coupling_size_MHz": 0.796, "highest_NQR_line_MHz": 0.235}, "O5": {"Vzz_1e21_V_per_m2": 1.79, "asymmetry": 0.34, "isotope": "17O", "quadrupole_coupling_size_MHz": 1.11, "highest_NQR_line_MHz": 0.324}, "O6": {"Vzz_1e21_V_per_m2": 1.13, "asymmetry": 0.23, "isotope": "17O", "quadrupole_coupling_size_MHz": 0.701, "highest_NQR_line_MHz": 0.208}, "O7": {"Vzz_1e21_V_per_m2": -1.13, "asymmetry": 0.36, "isotope": "17O", "quadrupole_coupling_size_MHz": 0.697, "highest_NQR_line_MHz": 0.204}, "O8": {"Vzz_1e21_V_per_m2": -1.23, "asymmetry": 0.39, "isotope": "17O", "quadrupole_coupling_size_MHz": 0.764, "highest_NQR_line_MHz": 0.223}, "Se1": {"Vzz_1e21_V_per_m2": 2.45, "asymmetry": 0.8}, "Se2": {"Vzz_1e21_V_per_m2": 3.32, "asymmetry": 0.67}, "Se3": {"Vzz_1e21_V_per_m2": -4.67, "asymmetry": 0.43}, "Se4": {"Vzz_1e21_V_per_m2": 4.18, "asymmetry": 0.97}, "Se5": {"Vzz_1e21_V_per_m2": 3.98, "asymmetry": 0.27}, "Se6": {"Vzz_1e21_V_per_m2": -1.82, "asymmetry": 0.94}, "Se7": {"Vzz_1e21_V_per_m2": -1.18, "asymmetry": 0.99}, "Se8": {"Vzz_1e21_V_per_m2": -8.25, "asymmetry": 0.71}, "Se9": {"Vzz_1e21_V_per_m2": -7.89, "asymmetry": 0.79}, "Se10": {"Vzz_1e21_V_per_m2": -4.53, "asymmetry": 0.18}}}, "ground_state": {"method": "r²SCAN", "program": "dft", "energy_above_hull_meV_per_atom": 0, "magnetic_order": "antiferromagnetic"}, "notes_on_the_results": {"notes": ["Where the asymmetry is near 1, Vzz's sign and axis say little.", "The remaining notes are on the crystal's structure and ground state.", "Without a U, the gap in r²SCAN of a compound with moments on an open d shell can be several times too narrow."]}, "run_times": {"this_property": ["r²SCAN single point with electric field gradients (120 atoms, 20 k-points, spin-polarised): 22 min on 32 vCPUs (Intel Xeon)."]}}